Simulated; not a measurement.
{"material": "YSn₃ on InP(110)", "family": "metallic compounds on III–V and II–VI semiconductors", "design": {"semiconductor": "InP", "face": "(110)", "contact": "YSn3"}, "name": "YSn₃ on InP(110)", "semiconductor": "InP", "semiconductor_face": "(110)", "contact": "YSn3", "contact_structure": "relaxed from COD 4343790", "contact_space_group": "Pm-3m", "spin": "none, so any magnetic order is left out", "terminating_element": null, "segregated_element": null, "method": "Periodic cells of alternating semiconductor and contact, each with two interfaces and its own orientation of the contact, which takes the strain. The learned potential PET-MAD chose each cell's endings and arrangement. Our DFT code then relaxed all but the semiconductor's middle in r²SCAN (PAW, 480 eV). A barrier joins r²SCAN's Fermi level to the bulk's HSE06 band edges through the electrostatic potential in that middle, with spin–orbit coupling in the valence edge. It and the interface energy are means of the cell's two interfaces. The interface energy is against the bulk semiconductor and the strained contact, whose strain energy is the learned potential's, at the chemical potentials given, which are in the middle of any range that is left free, and against the pure element for any added atoms. That with no reservoir has each cell at the potentials that favour it least, of those that the two crystals allow. A relaxation has settled once its forces are under 0.12 eV/Å and the next step promises under 0.03 eV, or once they are under 0.35 eV/Å and two steps have gained under 0.03 eV.", "check_against_measurements": {"summary": "This method failed its comparison with measurements on such contacts. Against 47 published barriers of cleanly laid contacts on III–V crystals, nearly all pure metals and two on an antimony-covered face, it was 0.30 eV off (root mean square), and 0.19 eV too low on average. The difference between two contacts on one crystal was 0.22 eV off, which is worse than the 0.17 eV of predicting none, though the difference between two semiconductors under one metal did beat that. These compounds, the ordered alloys and interface energies are unchecked. So these values are this method's, and aren't known to be a real contact's.", "properties": {}}, "notes": ["with one cell, the barrier is that of the arrangement found, and another search could give a different one", "every interface is clean and at 0 K; the search lets the outer 3 to 4 Å of each crystal mix, which for a reactive metal can take up most or all of the contact, as that may be only 11 Å thick", "the search is short and can miss the lowest arrangement, and the barriers have no image lowering or band bending", "the k-mesh is shifted to leave out the zone's centre, so states at a band's very edge aren't sampled; a negative barrier means that the Fermi level lies in the band, and its size is rough", "VASP supplied the band edges' small steps from the k-mesh to the true extrema, and the spin–orbit shift"], "caution": "Some of these results are doubtful; see the notes after them.", "electron_barrier_eV": 0.3, "hole_barrier_eV": 1.04, "hse06_band_gap_eV": 1.34, "interface_energy_J_per_m2": 0.1, "interface_energy_with_no_reservoir_J_per_m2": 0.61, "values_are": "means over the cells", "cells_without_a_result": 0, "barrier_standard_error_eV": 0.14, "barrier_standard_error_is": "from the 0.14 eV by which such a contact's cells usually scatter", "chemical_potentials_against_the_elements_eV": {"In": -0.38, "P": -0.38, "Y": -1.0, "Sn": -0.33}, "cells": [{"contact_face": "(110)", "contact_strains_percent": [2.6, 2.6], "area_angstrom2": 98.6, "formula": "In48P52Sn37Y17", "electron_barrier_eV": 0.3, "hole_barrier_eV": 1.04, "interface_energy_J_per_m2": 0.1, "rough_electron_barriers_at_the_semiconductors_upper_and_lower_faces_from_the_field_in_its_middle_eV": [0.38, 0.22], "k_mesh": [4, 2, 1], "largest_force_eV_per_angstrom": 0.076, "relaxation_settled": true, "thickest_mixed_layer_angstrom": 1.2, "contact_atoms": 54, "contact_atoms_over_3.6_angstrom_from_the_semiconductors": 35, "structure_from_the_learned_potential": {"lattice_angstrom": [[8.349, 0.0, 0.0], [0.0, 11.807, 0.0], [-0.249, -0.647, 41.383]], "species": ["Sn", "Sn", "Y", "Y", "Sn", "Y", "Sn", "Sn", "Sn", "Sn", "Sn", "Sn", "Y", "Y", "Sn", "Sn", "Y", "Y", "P", "Sn", "P", "P", "P", "In", "In", "P", "P", "P", "In", "P", "In", "In", "P", "In", "P", "In", "In", "P", "In", "P", "In", "In", "In", "In", "P", "P", "P", "P", "In", "In", "In", "In", "P", "P", "P", "P", "In", "In", "In", "In", "P", "P", "P", "P", "In", "In", "In", "In", "P", "P", "P", "P", "In", "In", "In", "In", "P", "P", "P", "P", "In", "In", "In", "In", "P", "P", "P", "P", "P", "P", "In", "In", "In", "P", "In", "P", "In", "P", "In", "In", "P", "P", "P", "In", "P", "P", "In", "In", "In", "In", "P", "P", "In", "P", "P", "Y", "P", "In", "P", "Y", "In", "Sn", "Y", "Y", "Sn", "Sn", "Sn", "Sn", "Sn", "Sn", "Y", "Y", "Y", "Sn", "Sn", "Sn", "Sn", "Sn", "Sn", "Sn", "Sn", "Sn", "Sn", "Sn", "Sn", "Y", "Y", "Y", "Sn", "Sn", "Sn", "Sn", "Sn", "Sn"], "cartesian_positions_angstrom": [[3.011, 3.187, -16.688], [0.104, 7.167, -16.524], [5.7, 5.488, -16.54], [2.753, 9.046, -16.431], [5.507, 11.014, -15.916], [8.229, 0.964, -16.346], [2.745, 0.295, -14.951], [2.894, 6.216, -14.897], [0.284, 4.007, -14.924], [5.503, 8.348, -14.289], [0.08, 10.179, -14.307], [6.008, 1.886, -14.084], [3.162, 3.291, -13.669], [8.36, 7.024, -13.402], [5.957, 4.797, -13.501], [2.725, 9.138, -13.064], [4.178, 11.721, -11.99], [8.28, 3.344, -11.857], [6.196, 7.673, -11.728], [0.323, 11.567, -11.644], [1.999, 7.255, -11.437], [2.15, 1.733, -11.516], [6.545, 1.281, -11.46], [4.248, 5.986, -11.446], [6.222, 8.972, -9.513], [4.117, 10.423, -9.52], [8.33, 4.5, -9.445], [0.068, 10.342, -9.395], [2.124, 8.804, -9.382], [4.22, 4.44, -9.364], [6.276, 2.928, -9.261], [2.099, 3.024, -9.244], [6.274, 7.456, -7.392], [4.159, 11.736, -7.34], [2.099, 7.354, -7.291], [0.02, 11.81, -7.29], [8.326, 5.936, -7.291], [2.11, 1.455, -7.272], [4.218, 5.935, -7.274], [6.245, 1.409, -7.265], [2.087, 2.952, -5.218], [2.087, 8.855, -5.218], [6.262, 2.952, -5.218], [6.262, 8.855, -5.218], [0.0, 10.331, -5.218], [0.0, 4.428, -5.218], [4.174, 10.331, -5.218], [4.174, 4.428, -5.218], [4.174, 5.904, -3.131], [4.174, 0.0, -3.131], [0.0, 5.904, -3.131], [0.0, 0.0, -3.131], [2.087, 1.476, -3.131], [2.087, 7.38, -3.131], [6.262, 1.476, -3.131], [6.262, 7.38, -3.131], [6.262, 8.855, -1.044], [6.262, 2.952, -1.044], [2.087, 8.855, -1.044], [2.087, 2.952, -1.044], [4.174, 4.428, -1.044], [4.174, 10.331, -1.044], [0.0, 4.428, -1.044], [0.0, 10.331, -1.044], [0.0, 0.0, 1.044], [0.0, 5.904, 1.044], [4.174, 0.0, 1.044], [4.174, 5.904, 1.044], [6.262, 7.38, 1.044], [6.262, 1.476, 1.044], [2.087, 7.38, 1.044], [2.087, 1.476, 1.044], [2.087, 2.952, 3.131], [2.087, 8.855, 3.131], [6.262, 2.952, 3.131], [6.262, 8.855, 3.131], [0.0, 10.331, 3.131], [0.0, 4.428, 3.131], [4.174, 10.331, 3.131], [4.174, 4.428, 3.131], [4.174, 5.904, 5.218], [4.174, 0.0, 5.218], [0.0, 5.904, 5.218], [0.0, 0.0, 5.218], [2.087, 1.476, 5.218], [2.087, 7.38, 5.218], [6.262, 1.476, 5.218], [6.262, 7.38, 5.218], [4.167, 10.317, 7.283], [8.344, 4.389, 7.275], [6.264, 8.874, 7.282], [2.062, 8.873, 7.285], [2.093, 2.933, 7.315], [4.168, 4.428, 7.32], [6.243, 2.93, 7.333], [8.338, 10.363, 7.338], [8.322, 5.919, 9.302], [6.254, 7.386, 9.356], [4.18, 11.741, 9.39], [4.147, 5.937, 9.388], [2.046, 7.4, 9.371], [2.111, 1.43, 9.39], [6.228, 1.456, 9.451], [8.333, 11.807, 9.467], [8.321, 4.27, 11.269], [4.206, 10.274, 11.472], [2.019, 8.946, 11.405], [2.122, 2.893, 11.467], [6.346, 8.844, 11.44], [6.144, 2.942, 11.55], [4.132, 4.493, 11.518], [8.323, 10.468, 11.655], [0.037, 5.434, 13.442], [2.041, 7.373, 13.42], [6.46, 7.331, 13.541], [3.907, 11.713, 13.785], [1.938, 1.811, 13.763], [4.238, 5.959, 13.684], [5.847, 1.899, 13.958], [8.071, 0.28, 13.993], [6.169, 9.637, 15.016], [3.163, 8.918, 15.254], [3.727, 3.151, 15.386], [0.209, 7.468, 15.625], [0.452, 4.235, 16.196], [6.64, 2.289, 16.581], [0.893, 10.406, 16.356], [3.182, 6.008, 16.62], [3.355, 0.194, 16.953], [5.653, 7.733, 17.285], [-0.018, 0.443, 18.756], [2.451, 8.606, 18.644], [5.36, 4.62, 18.628], [5.511, 10.554, 18.504], [2.585, 2.758, 18.29], [-0.095, 6.413, 18.481], [2.869, -0.247, 20.076], [5.43, 7.646, 20.337], [-0.164, 3.524, 19.852], [-0.225, 9.388, 20.342], [2.675, 5.694, 20.045], [5.46, 1.676, 20.168], [-0.058, 0.604, 21.876], [2.632, 8.529, 21.796], [5.439, 4.563, 21.737], [5.426, 10.628, 21.955], [-0.099, 6.279, 21.675], [2.531, 2.785, 21.517], [-0.228, 9.327, 23.418], [2.643, 5.564, 23.283], [5.455, 1.748, 23.385], [5.424, 7.736, 23.526], [-0.146, 3.447, 23.384], [2.586, -0.325, 23.349]]}, "structure_relaxed_in_r2scan": {"lattice_angstrom": [[8.349, 0.0, 0.0], [0.0, 11.807, 0.0], [-0.206, -0.638, 41.364]], "species": ["Sn", "Sn", "Y", "Y", "Sn", "Y", "Sn", "Sn", "Sn", "Sn", "Sn", "Sn", "Y", "Y", "Sn", "Sn", "Y", "Y", "P", "Sn", "P", "P", "P", "In", "In", "P", "P", "P", "In", "P", "In", "In", "P", "In", "P", "In", "In", "P", "In", "P", "In", "In", "In", "In", "P", "P", "P", "P", "In", "In", "In", "In", "P", "P", "P", "P", "In", "In", "In", "In", "P", "P", "P", "P", "In", "In", "In", "In", "P", "P", "P", "P", "In", "In", "In", "In", "P", "P", "P", "P", "In", "In", "In", "In", "P", "P", "P", "P", "P", "P", "In", "In", "In", "P", "In", "P", "In", "P", "In", "In", "P", "P", "P", "In", "P", "P", "In", "In", "In", "In", "P", "P", "In", "P", "P", "Y", "P", "In", "P", "Y", "In", "Sn", "Y", "Y", "Sn", "Sn", "Sn", "Sn", "Sn", "Sn", "Y", "Y", "Y", "Sn", "Sn", "Sn", "Sn", "Sn", "Sn", "Sn", "Sn", "Sn", "Sn", "Sn", "Sn", "Y", "Y", "Y", "Sn", "Sn", "Sn", "Sn", "Sn", "Sn"], "cartesian_positions_angstrom": [[2.99, 3.273, -16.676], [0.167, 7.141, -16.496], [5.731, 5.487, -16.518], [2.813, 9.124, -16.356], [5.477, 11.0, -15.942], [8.179, 0.955, -16.334], [2.721, 0.388, -14.969], [2.953, 6.285, -14.866], [0.334, 4.064, -14.963], [5.539, 8.306, -14.32], [0.044, 10.138, -14.403], [6.048, 1.901, -14.064], [3.212, 3.353, -13.666], [8.346, 7.001, -13.356], [5.985, 4.808, -13.478], [2.744, 9.105, -13.073], [4.175, 11.732, -12.036], [8.279, 3.317, -11.861], [6.149, 7.598, -11.731], [0.322, 11.546, -11.678], [1.97, 7.28, -11.412], [2.152, 1.745, -11.537], [6.543, 1.272, -11.455], [4.164, 5.915, -11.466], [6.219, 8.952, -9.557], [4.116, 10.428, -9.547], [8.328, 4.494, -9.46], [0.063, 10.336, -9.402], [2.125, 8.811, -9.368], [4.202, 4.433, -9.337], [6.262, 2.926, -9.266], [2.09, 3.001, -9.242], [6.275, 7.464, -7.392], [4.163, 11.73, -7.363], [2.1, 7.352, -7.279], [0.014, 11.802, -7.311], [8.322, 5.93, -7.311], [2.105, 1.442, -7.262], [4.226, 5.935, -7.28], [6.245, 1.409, -7.261], [2.087, 2.952, -5.218], [2.087, 8.855, -5.218], [6.262, 2.952, -5.218], [6.262, 8.855, -5.218], [0.0, 10.331, -5.218], [0.0, 4.428, -5.218], [4.174, 10.331, -5.218], [4.174, 4.428, -5.218], [4.174, 5.904, -3.131], [4.174, 0.0, -3.131], [0.0, 5.904, -3.131], [0.0, 0.0, -3.131], [2.087, 1.476, -3.131], [2.087, 7.38, -3.131], [6.262, 1.476, -3.131], [6.262, 7.38, -3.131], [6.262, 8.855, -1.044], [6.262, 2.952, -1.044], [2.087, 8.855, -1.044], [2.087, 2.952, -1.044], [4.174, 4.428, -1.044], [4.174, 10.331, -1.044], [0.0, 4.428, -1.044], [0.0, 10.331, -1.044], [0.0, 0.0, 1.044], [0.0, 5.904, 1.044], [4.174, 0.0, 1.044], [4.174, 5.904, 1.044], [6.262, 7.38, 1.044], [6.262, 1.476, 1.044], [2.087, 7.38, 1.044], [2.087, 1.476, 1.044], [2.087, 2.952, 3.131], [2.087, 8.855, 3.131], [6.262, 2.952, 3.131], [6.262, 8.855, 3.131], [0.0, 10.331, 3.131], [0.0, 4.428, 3.131], [4.174, 10.331, 3.131], [4.174, 4.428, 3.131], [4.174, 5.904, 5.218], [4.174, 0.0, 5.218], [0.0, 5.904, 5.218], [0.0, 0.0, 5.218], [2.087, 1.476, 5.218], [2.087, 7.38, 5.218], [6.262, 1.476, 5.218], [6.262, 7.38, 5.218], [4.167, 10.314, 7.28], [8.342, 4.395, 7.275], [6.266, 8.87, 7.29], [2.062, 8.869, 7.295], [2.093, 2.936, 7.318], [4.164, 4.436, 7.316], [6.24, 2.937, 7.335], [8.336, 10.362, 7.335], [8.325, 5.918, 9.315], [6.254, 7.385, 9.359], [4.182, 11.738, 9.394], [4.142, 5.944, 9.395], [2.039, 7.409, 9.384], [2.109, 1.422, 9.379], [6.226, 1.461, 9.441], [8.33, 11.806, 9.476], [8.34, 4.261, 11.264], [4.195, 10.275, 11.477], [2.001, 8.957, 11.436], [2.144, 2.88, 11.465], [6.343, 8.847, 11.451], [6.153, 2.953, 11.538], [4.136, 4.499, 11.498], [8.303, 10.492, 11.671], [0.047, 5.43, 13.434], [2.078, 7.39, 13.453], [6.473, 7.323, 13.536], [4.011, 11.717, 13.794], [2.004, 1.761, 13.74], [4.253, 5.934, 13.697], [5.914, 1.902, 13.948], [8.125, 0.264, 14.055], [6.174, 9.613, 15.04], [3.096, 8.972, 15.322], [3.742, 3.155, 15.38], [0.234, 7.417, 15.633], [0.534, 4.158, 16.179], [6.639, 2.321, 16.566], [0.718, 10.32, 16.51], [3.166, 5.998, 16.667], [3.224, 0.164, 16.934], [5.673, 7.68, 17.264], [-0.004, 0.577, 18.741], [2.467, 8.597, 18.695], [5.346, 4.647, 18.612], [5.513, 10.525, 18.508], [2.654, 2.753, 18.32], [-0.034, 6.349, 18.444], [2.885, -0.213, 20.039], [5.432, 7.678, 20.338], [-0.17, 3.599, 19.895], [-0.232, 9.47, 20.31], [2.674, 5.672, 20.066], [5.454, 1.654, 20.199], [-0.116, 0.621, 21.871], [2.6, 8.525, 21.832], [5.465, 4.531, 21.719], [5.357, 10.59, 21.995], [-0.159, 6.351, 21.685], [2.566, 2.791, 21.54], [-0.19, 9.356, 23.386], [2.668, 5.627, 23.278], [5.437, 1.748, 23.384], [5.443, 7.698, 23.47], [-0.14, 3.443, 23.337], [2.558, -0.265, 23.373]]}}], "notes_on_the_results": {"notes": ["in cell 1 the two interfaces together are rich in the semiconductor's anions, as the search could choose among a face's endings and add atoms; a real contact with fewer to draw on could have another barrier", "the search could add or remove atoms at the chemical potentials given, as if from a reservoir, and the interface energy includes what that gained; had the two crystals been their only source, with pure elements left over, the same cells would give 0.61 J/m², or less if those elements reacted in turn"]}, "run_times": ["structure search with the learned potential PET-MAD (154 atoms): 986 s on 16 vCPUs (AMD EPYC).", "r²SCAN relaxation in our DFT code (154 atoms): 161 s on 16 vCPUs (AMD EPYC).", "r²SCAN single point in our DFT code (154 atoms): 642 s on 16 vCPUs (AMD EPYC)."]}